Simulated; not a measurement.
{"material": "amorphous SiO₂/largely crystalline HfO₂ with an oxide layer of 50% Pm and 50% Sm, at 10.9×10¹⁴ cations/cm²", "family": "thinner and thicker dipole layers between amorphous silica and largely crystalline hafnia", "design": {"dopant": "Pm", "codopant": "Sm", "share": 50, "cations": 12}, "added_cations_1e14_per_cm2": {"Pm": 5.44, "Sm": 5.44}, "method": "Learned potentials made this structure. NEP89 quenched the two films, and PET-MAD relaxed them, and then, with every mass set to 25 u, melted the middle of the stack at 5000 K, held it at 3200 K for 4.5 ps, cooled it to 1400 K in 9 ps and then to 100 K, and relaxed it. r²SCAN in our DFT code at 500 eV (PAW, Γ point, dipole correction) then relaxed it for up to 12 steps, towards 0.12 eV/Å. Atoms tagged 0 stayed where the potentials put them, and those tagged 2 moved as one body. The undoped stacks' and crystalline oxides' values were calculated beforehand in our DFT code, with the same PAW files. A threshold shift is the vacuum step of a blank, which is the same stack with a layer of HfO₂, less this stack's. The learned potential is poor for open 4f shells, so it melted La in place of Pm, and only the DFT relaxation tells the two apart. There Pm is trivalent, with its 4f electrons held in the core, so their levels are left out of the gap. The learned potential is poor for open 4f shells, so it melted Y in place of Sm, and only the DFT relaxation tells the two apart. There Sm is trivalent, with its 4f electrons held in the core, so their levels are left out of the gap. The blank's layer has as many cations as this one. What HSE06 adds to the blank is taken from a blank with eight. No cell was tested for whether bonds still join the silica to the hafnia.", "check_against_measurements": "At this dose the method failed its check. With La, Al and Y, mean shifts from the blank were 0.37 V off, where predicting no shift gives 0.29, though the three came out in the measured order. From the stack with no layer, which wasn't the check's zero, they were 0.20 V off. The measured values were interpolated or scaled from other doses, and the other elements and quantities are unchecked at this one. No measured shift was compared for Pm. No measured shift was compared for Sm.", "limits": "There is no silicon channel, gate metal or fixed charge, and the layer was put at the interface by hand. The potentials have no explicit long-range electrostatics. PET-MAD's energies favour large dipoles more than r²SCAN's do, so it probably exaggerates differences between layers. The slab's free faces can set its gap. The melt's height is fixed by an assumed volume for each oxide, which the added thickness mostly repeats.", "note": "This is one small glass. Its step scatters from glass to glass by 0.6 to 1.2 V, depending on the layer, so only the mean of many is a prediction. A state's shares are as our DFT code divides it among the atoms, and another division would give other shares.", "caution": "Some of these results are doubtful; see the notes after them.", "zero_of_the_shifts": "The blank only adds HfO₂ to HfO₂, which should shift nothing, yet its vacuum step lies 0.41 ± 0.05 V from that of the stack with no layer, for an unknown cause. So the zero of these shifts is unsure by about that much, and those from the blank were mostly more negative than the measured ones.", "threshold_shift_of_all_cells_V": {"mean": -0.766, "standard_error": 0.071, "cells": 128, "mean_from_the_stack_with_no_layer": -0.356}, "r2SCAN": {"vacuum_step_hafnia_less_silica_eV": -0.954, "slab_gap_eV": 4.187, "highest_filled_state_shares": {"Si": 0.0, "O": 0.95, "Hf": 0.04, "Pm": 0.0, "Sm": 0.0}, "lowest_empty_state_shares": {"Si": 0.0, "O": 0.47, "Hf": 0.38, "Pm": 0.03, "Sm": 0.12}, "threshold_shift_V": -0.767, "largest_force_left_eV_per_angstrom": 0.073, "dopants": {"Pm": {"effective_coordination_number": 5.34, "oxygen_bond_angstrom": 2.369, "share_of_its_oxygens_on_Si": 0.38, "share_of_its_oxygens_on_Hf": 0.54}, "Sm": {"effective_coordination_number": 6.04, "oxygen_bond_angstrom": 2.373, "share_of_its_oxygens_on_Si": 0.33, "share_of_its_oxygens_on_Hf": 0.63}}, "Si_O_Si_bridges": 41, "oxygens_on_one_Si": 14, "O_O_bonds": 0}, "structure_from_the_learned_potentials": {"cell_angstrom": [10.5, 10.5, 31.0], "elements": "Si O O Si Si O O O O Si O O O Si O Si O Si O O O O Si O Si Si Si Si O O Si O O O Si Si Si Si O O O O Si O O O Si O O O O O O O O Si O O O O O O O O O Si O Si O Si O Si O O O Hf O O Hf O Hf Hf Hf O O Hf Hf O Hf O O O Hf O Hf O O O O O Hf Hf O O Hf O Hf O O O O O O Hf Hf O O Hf O O O O O Hf O Hf O O O Hf O Hf O O O Hf Hf O O Hf O O O O O O O O Pm Sm Pm Pm O O Pm Sm Sm O O O O O O O Pm Sm O O O Pm O O Sm Sm", "tags": "011110101110101011011100011100110011010010000101001111111101111000100001212211212121211222211211112122212211112111122122121122222212211212112121111111111111111111111111111111", "positions_angstrom": [[6.169, 8.598, 8.548], [2.648, 9.287, 13.248], [10.02, 3.162, 9.824], [9.588, 10.028, 11.107], [7.007, 4.721, 12.024], [3.147, 6.063, 6.789], [2.59, 5.443, 11.435], [7.966, 6.501, 6.045], [5.498, 7.996, 9.912], [7.601, 0.05, 13.495], [10.411, 4.49, 15.245], [3.481, 0.656, 8.208], [6.509, 3.269, 12.676], [1.668, 5.991, 7.479], [7.735, 5.463, 13.312], [1.436, 3.488, 6.18], [2.841, 0.053, 10.98], [0.892, 0.753, 16.334], [7.749, 8.847, 8.739], [1.973, 3.812, 13.625], [5.11, 1.116, 10.217], [1.729, 7.93, 11.189], [9.06, 3.06, 6.525], [9.16, 4.525, 7.17], [2.323, 1.757, 8.396], [9.684, 4.214, 11.009], [5.409, 2.096, 13.116], [1.598, 6.43, 10.562], [2.502, 4.258, 5.166], [5.231, 5.897, 5.389], [8.676, 7.778, 9.508], [8.08, 4.448, 10.833], [0.892, 1.212, 8.918], [1.892, 6.64, 8.959], [6.211, 7.238, 11.178], [1.267, 3.571, 15.083], [6.396, 6.218, 6.533], [1.972, 9.457, 11.825], [6.425, 4.864, 7.47], [9.197, 1.808, 7.559], [10.255, 7.365, 15.435], [5.918, 7.503, 7.388], [6.14, 3.351, 6.893], [2.119, 2.193, 6.844], [5.834, 2.175, 7.962], [2.897, 2.489, 9.785], [3.899, 4.96, 5.816], [5.949, 7.921, 12.584], [10.445, 3.09, 5.585], [4.702, 3.563, 6.144], [1.887, 6.38, 13.777], [4.042, 2.171, 12.241], [0.098, 5.674, 10.818], [9.846, 3.915, 12.592], [5.851, 5.63, 11.346], [3.644, 1.452, 10.849], [6.12, 0.63, 13.049], [9.142, 0.698, 10.064], [7.493, 2.953, 6.01], [4.229, 5.099, 13.653], [7.815, 7.166, 10.742], [9.806, 8.649, 10.255], [0.739, 2.05, 15.361], [9.209, 6.753, 8.376], [0.376, 6.528, 6.558], [5.028, 0.92, 8.627], [8.41, 9.942, 12.214], [9.854, 1.72, 9.041], [5.696, 10.062, 8.127], [9.309, 6.097, 6.928], [1.32, 4.409, 7.539], [2.734, 5.184, 13.059], [7.36, 10.223, 24.016], [5.405, 1.154, 21.591], [2.107, 2.487, 25.781], [5.611, 3.859, 24.306], [9.576, 8.055, 18.108], [9.142, 8.456, 22.146], [3.862, 6.442, 25.409], [0.482, 9.758, 20.506], [2.11, 3.857, 24.308], [5.684, 10.245, 20.175], [9.11, 9.109, 24.309], [7.519, 10.406, 17.402], [5.613, 5.297, 25.832], [7.384, 2.224, 21.675], [0.57, 7.95, 21.668], [7.359, 7.697, 23.824], [0.362, 6.444, 25.409], [0.357, 7.696, 23.824], [9.11, 7.738, 25.782], [5.625, 9.024, 22.12], [4.519, 4.228, 15.516], [5.612, 0.047, 25.831], [2.283, 5.145, 20.652], [6.934, 8.596, 19.865], [0.479, 6.433, 20.284], [8.853, 3.626, 22.168], [2.107, 7.737, 25.784], [4.044, 8.851, 19.988], [2.109, 9.108, 24.31], [7.362, 6.444, 25.408], [3.855, 7.696, 23.825], [2.197, 3.734, 22.11], [0.36, 1.194, 25.406], [0.36, 10.222, 24.018], [0.168, 1.025, 21.406], [3.871, 6.25, 20.114], [4.594, 0.499, 18.65], [1.489, 4.35, 18.964], [0.356, 2.446, 23.822], [6.552, 4.574, 15.537], [2.242, 9.037, 22.201], [7.861, 7.201, 18.599], [7.277, 7.748, 21.749], [9.11, 0.047, 25.832], [3.854, 2.446, 23.823], [5.728, 5.045, 20.586], [0.362, 4.973, 24.019], [2.111, 0.046, 25.833], [2.428, 1.343, 20.603], [5.608, 2.489, 25.777], [2.192, 6.579, 22.061], [3.891, 7.704, 21.716], [2.113, 5.296, 25.834], [3.861, 1.195, 25.407], [9.108, 2.489, 25.778], [3.861, 4.972, 24.018], [5.608, 7.738, 25.78], [9.111, 3.86, 24.306], [7.13, 7.598, 16.826], [7.361, 1.195, 25.405], [3.86, 10.222, 24.019], [8.902, 0.891, 22.099], [2.448, 3.85, 16.193], [5.61, 9.11, 24.308], [3.797, 2.395, 21.696], [7.356, 2.448, 23.822], [5.642, 3.64, 22.169], [8.608, 1.266, 18.369], [9.112, 5.297, 25.832], [5.603, 6.475, 21.972], [7.361, 4.974, 24.016], [4.883, 3.213, 17.3], [8.243, 2.644, 17.036], [9.999, 2.018, 19.844], [10.169, 0.485, 17.386], [8.316, 1.305, 14.228], [9.516, 4.473, 20.228], [8.425, 3.385, 14.57], [5.539, 0.442, 16.41], [6.108, 7.19, 14.718], [2.205, 0.908, 17.304], [7.827, 6.192, 20.63], [0.49, 6.308, 17.496], [4.441, 7.404, 17.963], [2.349, 9.957, 19.123], [4.593, 8.908, 16.156], [4.269, 6.13, 16.224], [7.454, 9.365, 14.614], [7.158, 3.595, 19.963], [0.767, 9.907, 15.484], [2.277, 8.012, 17.833], [8.816, 5.417, 18.137], [2.412, 8.288, 15.181], [6.896, 4.189, 17.664], [4.007, 3.72, 20.143], [6.029, 5.931, 18.725], [4.998, 2.32, 14.67], [10.064, 6.28, 13.47], [7.338, 0.94, 19.939], [0.488, 10.16, 11.894], [3.001, 2.805, 18.282], [9.087, 9.153, 16.234]]}, "structure_after_r2SCAN": {"cell_angstrom": [10.5, 10.5, 31.0], "elements": "Si O O Si Si O O O O Si O O O Si O Si O Si O O O O Si O Si Si Si Si O O Si O O O Si Si Si Si O O O O Si O O O Si O O O O O O O O Si O O O O O O O O O Si O Si O Si O Si O O O Hf O O Hf O Hf Hf Hf O O Hf Hf O Hf O O O Hf O Hf O O O O O Hf Hf O O Hf O Hf O O O O O O Hf Hf O O Hf O O O O O Hf O Hf O O O Hf O Hf O O O Hf Hf O O Hf O O O O O O O O Pm Sm Pm Pm O O Pm Sm Sm O O O O O O O Pm Sm O O O Pm O O Sm Sm", "tags": "011110101110101011011100011100110011010010000101001111111101111000100001212211212121211222211211112122212211112111122122121122222212211212112121111111111111111111111111111111", "positions_angstrom": [[6.169, 8.598, 8.548], [2.682, 9.404, 13.169], [10.041, 3.175, 9.805], [9.565, 10.027, 11.071], [7.039, 4.801, 11.942], [3.147, 6.063, 6.789], [2.629, 5.541, 11.327], [7.966, 6.501, 6.045], [5.458, 8.007, 9.877], [7.487, 0.03, 13.359], [10.407, 4.687, 15.139], [3.481, 0.656, 8.208], [6.553, 3.341, 12.603], [1.668, 5.991, 7.479], [7.761, 5.587, 13.2], [1.436, 3.488, 6.18], [2.772, 0.176, 10.929], [0.86, 0.914, 16.079], [7.749, 8.847, 8.739], [1.896, 3.959, 13.449], [5.089, 1.148, 10.211], [1.727, 8.035, 11.118], [9.06, 3.06, 6.525], [9.16, 4.525, 7.17], [2.323, 1.757, 8.396], [9.697, 4.244, 10.97], [5.419, 2.195, 13.007], [1.586, 6.522, 10.545], [2.502, 4.258, 5.166], [5.231, 5.897, 5.389], [8.669, 7.778, 9.503], [8.106, 4.5, 10.752], [0.892, 1.212, 8.918], [1.892, 6.64, 8.959], [6.168, 7.255, 11.136], [1.218, 3.731, 14.915], [6.396, 6.218, 6.533], [1.953, 9.55, 11.781], [6.425, 4.864, 7.47], [9.197, 1.808, 7.559], [10.287, 7.5, 15.272], [5.918, 7.503, 7.388], [6.14, 3.351, 6.893], [2.119, 2.193, 6.844], [5.834, 2.175, 7.962], [2.903, 2.562, 9.725], [3.899, 4.96, 5.816], [5.833, 7.944, 12.51], [10.445, 3.09, 5.585], [4.702, 3.563, 6.144], [1.885, 6.514, 13.643], [4.027, 2.302, 12.182], [0.1, 5.735, 10.86], [9.816, 3.904, 12.544], [5.844, 5.641, 11.257], [3.624, 1.539, 10.814], [6.098, 0.729, 12.849], [9.119, 0.71, 10.049], [7.493, 2.953, 6.01], [4.22, 5.151, 13.498], [7.783, 7.196, 10.726], [9.81, 8.656, 10.221], [0.59, 2.236, 15.149], [9.209, 6.753, 8.376], [0.376, 6.528, 6.558], [5.028, 0.92, 8.627], [8.352, 9.901, 12.133], [9.854, 1.72, 9.041], [5.696, 10.062, 8.127], [9.309, 6.097, 6.928], [1.32, 4.409, 7.539], [2.728, 5.308, 12.939], [7.258, 10.532, 23.79], [5.301, 1.473, 21.303], [2.005, 2.796, 25.556], [5.509, 4.168, 24.08], [9.494, 8.314, 17.927], [9.024, 8.778, 21.936], [3.76, 6.751, 25.183], [0.33, 10.102, 20.346], [2.008, 4.166, 24.082], [5.6, 10.532, 19.928], [9.008, 9.418, 24.083], [7.428, 10.667, 17.165], [5.511, 5.606, 25.606], [7.313, 2.522, 21.455], [0.437, 8.259, 21.471], [7.257, 8.006, 23.599], [0.26, 6.753, 25.183], [0.256, 8.005, 23.598], [9.008, 8.047, 25.556], [5.528, 9.341, 21.892], [4.485, 4.346, 15.371], [5.51, 0.356, 25.606], [2.164, 5.467, 20.453], [6.808, 8.853, 19.622], [0.316, 6.693, 20.14], [8.8, 3.909, 21.959], [2.005, 8.046, 25.558], [3.918, 9.15, 19.788], [2.007, 9.417, 24.084], [7.26, 6.752, 25.182], [3.753, 8.005, 23.6], [2.077, 4.027, 21.883], [0.258, 1.503, 25.18], [0.258, 10.53, 23.792], [0.071, 1.391, 21.242], [3.779, 6.546, 19.942], [4.567, 0.657, 18.33], [1.318, 4.69, 18.77], [0.254, 2.754, 23.596], [6.484, 4.74, 15.34], [2.13, 9.345, 21.971], [7.796, 7.441, 18.421], [7.176, 8.05, 21.527], [9.008, 0.356, 25.606], [3.752, 2.754, 23.597], [5.64, 5.342, 20.429], [0.26, 5.282, 23.793], [2.009, 0.355, 25.607], [2.372, 1.675, 20.318], [5.506, 2.797, 25.552], [2.081, 6.893, 21.849], [3.787, 8.015, 21.5], [2.011, 5.604, 25.608], [3.759, 1.503, 25.181], [9.006, 2.797, 25.552], [3.759, 5.281, 23.793], [5.506, 8.047, 25.554], [9.009, 4.168, 24.08], [7.018, 7.757, 16.66], [7.259, 1.504, 25.179], [3.758, 10.53, 23.793], [8.817, 1.188, 21.905], [2.405, 3.983, 15.997], [5.508, 9.418, 24.082], [3.71, 2.706, 21.477], [7.254, 2.757, 23.596], [5.538, 3.93, 21.972], [8.601, 1.422, 18.17], [9.01, 5.606, 25.606], [5.51, 6.792, 21.78], [7.259, 5.283, 23.79], [4.816, 3.368, 17.142], [8.339, 2.845, 16.874], [9.909, 2.358, 19.654], [10.204, 0.653, 17.222], [8.297, 1.158, 14.204], [9.421, 4.761, 20.018], [8.43, 3.353, 14.476], [5.42, 0.525, 16.184], [6.019, 7.23, 14.603], [2.206, 1.09, 16.974], [7.773, 6.48, 20.456], [0.359, 6.551, 17.357], [4.408, 7.658, 17.764], [2.142, 10.159, 18.856], [4.436, 9.049, 15.875], [4.236, 6.268, 15.997], [7.202, 9.358, 14.448], [7.107, 3.884, 19.834], [0.744, 10.073, 15.233], [2.128, 8.131, 17.581], [8.775, 5.67, 17.985], [2.306, 8.381, 15.029], [6.848, 4.366, 17.517], [3.925, 4.046, 19.956], [5.971, 6.159, 18.579], [5.056, 2.38, 14.58], [10.066, 6.247, 13.428], [7.288, 1.199, 19.728], [0.444, 10.202, 11.879], [2.862, 3.013, 18.133], [9.011, 9.357, 15.939]]}, "notes_on_the_results": {"known_limit": "Where our DFT code holds a lanthanide's 4f shell in the core, it uses pslibrary's PAW files with an added f projector. That projector was set by agreement with VASP, so a repeat in VASP isn't wholly independent. "}, "run_times": ["melt and quench of 2 cells with the learned potential PET-MAD, 64 runs (174 atoms): 3,325 to 5,804 s each on 4 vCPUs (AMD EPYC, Intel Xeon).", "r²SCAN relaxation in our DFT code, 128 runs (174 atoms): 193 to 1,130 s each on 16 vCPUs (AMD EPYC, Intel Xeon).", "HSE06 single point in our DFT code, 4 runs (174 atoms): 570 to 1,102 s each on 16 vCPUs (AMD EPYC, Intel Xeon)."]}